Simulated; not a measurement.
{"formula": "MgHg3Te4", "space_group": "P-43m", "property": "point defect", "of": {"defect": "Ni on Mg's site"}, "method": {"name": "HSE06 supercell at one k-point, with the atoms held where r²SCAN+rVV10 left them after a search in PBEsol, and corrected for its size", "program": "VASP 6.6.1, with our DFT code for the band gap and the permittivities, and pydefect 0.10.1 for the correction", "known_error": "Twelve levels of V to Ni in five semiconductors, none an oxide or halide, lay 0.2 eV too near the valence band on average and up to 0.75."}, "notes": ["Charges from +4 to −2 were calculated, in a supercell of 48 atoms whose images lie 11.3 Å apart. There, at one mean-value k-point, away from Γ, VASP relaxed 31 defect structures with PBEsol, and then, with r²SCAN+rVV10, the best at each charge that the defect held. A relaxation stops, often at its first step in the second functional, once it is predicted to gain under 4 meV more in the first or 8 meV in the second, and that gain is counted. One that runs out of steps may have up to 50 meV left. The size correction (after Kumagai and Oba) uses a static permittivity of 16.8, from our DFT code's perturbation theory with r²SCAN. That functional gives this crystal a direct gap of only 0.40 eV, so the permittivity is a rough one, from a coarse k-mesh that avoids the points of high symmetry.", "Where Ni has a partly filled d or f shell, its levels are less sure, since its structures and spins come from semilocal functionals, and a hybrid too can misplace such a shell.", "An electron that might trap itself beside it wasn't sought. Only the nearest neighbours are listed, so longer bonds may be left out.", "The remaining notes are on the crystal's structure and ground state.", "The ground state's two gaps alone don't show whether spin–orbit coupling has inverted the bands.", "With spin–orbit coupling a gap in r²SCAN+rVV10 is usually too narrow, unless the bands are inverted, so it needn't be nearer the real one than the gap without."], "caution": "Some of these results are doubtful; see the notes after them.", "values": {"host_band_gap_eV": 0.77, "stable_charges": [0, -1], "transition_levels": [{"charges": "0/-1", "above_valence_band_eV": 0.75, "below_conduction_band_eV": 0.02}]}, "structure": {"cell": {"a": 6.504}, "sites": [["Mg", "1a", 0, 0, 0], ["Hg", "3c", 0, 0.5, 0.5], ["Te", "4e", 0.2473, 0.2473, 0.2473]], "relaxed_in": "r²SCAN+rVV10", "starting_structure": "a calculated one, made by putting other elements into a structure from the Materials Project or the Crystallography Open Database and relaxing it with the learned potential PET-OMat"}, "ground_state": {"method": "r²SCAN+rVV10", "program": "our DFT code", "energy_above_hull_meV_per_atom": 13, "magnetic_order": "none"}, "notes_on_the_results": {"notes": ["VASP then ran HSE06 on five of the defect's structures and on the perfect cell, with the atoms held. Those are the states that were stable in r²SCAN or might become so, with any other spin that lay lowest in PBEsol but that neither of the two could hold, and the hybrid hasn't tested any other charge. The valence-band top is the perfect cell's highest level, moved by r²SCAN's step from its k-point to the true top, and the gap of 0.8 eV is HSE06's by our DFT code. These values leave out spin–orbit coupling, which narrows the ground state's gap by 0.24 eV.", "As the Fermi level rises through the gap, the defect's charge goes from 0 to −1. (0/−1) lies 0.75 eV above the valence-band top and 0.02 eV below the conduction-band bottom. No positive state was found to be stable in the gap (though the crossing (+1/0) lies only 0.33 eV inside the valence band).", "Counting from the valence-band top, the study from r²SCAN+rVV10's energies, in the same gap, has (+1/0) at 0.02 eV; (0/−1) at 0.73 eV.", "At a charge of 0, with two unpaired electrons and 82% of the atoms' spin on one Ni, it has 4 Te at 2.54 to 2.56 Å, where Mg had 4 Te at 2.79 Å. At a charge of −1, with one unpaired electron and 94% of the atoms' spin on one Ni, it has 4 Te at 2.52 Å, where Mg had 4 Te at 2.79 Å.", "The level (0/−1) lies so near the conduction-band bottom that the charge −1 may not be stable.", "Another form of this crystal is 1 meV per atom lower, so this one may be unstable to a distortion that this supercell can't hold.", "The remaining notes are on the crystal's structure and ground state.", "In r²SCAN+rVV10, a gap as narrow as this crystal's is often half the real one, or less."]}, "run_times": {"this_property": ["Our DFT code, r²SCAN single point, 2 runs (8 atoms): 5 s (32 k-points) and 10 s (128 k-points) on 4 vCPUs (Intel Xeon 6975P-C).", "Our DFT code, r²SCAN single point with band energies, 3 runs (8 atoms, 5×5×5 k-mesh): from 7 s (bands at 4 k-points) to 26 s (bands at 36 k-points) on 4 vCPUs, summing to 45 s.", "Our DFT code, HSE06 single point with band energies (8 atoms, 54 k-points, bands at 1 k-point): 41 s on 16 vCPUs (AMD EPYC).", "Our DFT code, r²SCAN DFPT permittivity and Born charges with their ground state (8 atoms, 32 k-points): 5.0 min on 4 vCPUs (Intel Xeon 6975P-C).", "Our DFT code, r²SCAN DFPT Γ-point phonons with their ground state (8 atoms, 32 k-points): 13 min on 4 vCPUs (Intel Xeon 6975P-C).", "pydefect, finite-size charge corrections, 37 runs: 2 to 3 s each on 4 vCPUs, summing to 98 s.", "Its runs, timed or not, include those on the perfect crystal, and the semilocal search for the defect's structures."]}}